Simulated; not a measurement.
{"formula": "BaSn2O3", "space_group": "C2/c", "property": "phonon spectrum", "method": {"name": "harmonic phonons by finite displacements in r²SCAN", "program": "Our DFT code for the forces and phonopy 4.13 for the interpolation, with our own scripts for the force constants and sums", "known_error": "In our tests of r²SCAN, 11 of 136 crystals with a measured structure had an imaginary mode, and in 7 crystals whose lowest mode was at 20i to 73i cm⁻¹, VASP's lay within 9 cm⁻¹ of it."}, "notes": ["The LO–TO splitting is from Born charges and ε∞ found by perturbation theory in our DFT code with r²SCAN.", "The optical frequencies at Γ are without the shift of the longitudinal modes.", "The zone's boundary is listed only where a wave doubles the cell.", "A negative frequency is an imaginary one.", "Wavevectors q are in the reciprocal axes of the conventional cell. After ≡ comes the shortest equivalent one.", "The values leave out spin–orbit coupling.", "The remaining notes are on the crystal's structure and ground state.", "The gap in r²SCAN is typically 20 to 30% too narrow, by our tests."], "caution": "Some of these results are doubtful; see the notes after them.", "values": {"has_imaginary_modes": null, "highest_frequency_cm-1": 672, "optical_frequencies_at_gamma_cm-1": [35, 48, 56, 57, 65, 77, 94, 96, 107, 124, 138, 143, 153, 154, 154, 211, 228, 228, 264, 264, 281, 300, 336, 403, 408, 411, 414, 415, 439, 500, 536, 595, 635], "highest_longitudinal_frequency_at_gamma_cm-1": 672, "frequencies_at_zone_boundary_cm-1": {"q = (1, 0, 0) ≡ (0, 1, 0)": [-12, 36, 47, 48, 49, 58, 69, 72, 77, 92, 98, 100, 108, 129, 149, 154, 156, 159, 215, 224, 246, 252, 261, 300, 302, 328, 410, 412, 414, 419, 447, 490, 505, 523, 602, 615], "q = (0, 0, 1/2)": [31, 31, 43, 43, 47, 47, 64, 64, 93, 93, 104, 104, 116, 116, 144, 144, 165, 165, 218, 218, 242, 242, 278, 278, 328, 328, 406, 406, 412, 412, 435, 435, 520, 520, 659, 659], "q = (1, 0, 1/2) ≡ (0, 1, 1/2)": [35, 35, 48, 48, 56, 56, 73, 73, 78, 78, 95, 95, 125, 125, 146, 146, 161, 161, 219, 219, 243, 243, 290, 290, 305, 305, 412, 412, 432, 432, 454, 454, 512, 512, 627, 627], "q = (1/2, 1/2, 1/2)": [36, 40, 47, 56, 68, 72, 73, 78, 84, 86, 88, 106, 115, 136, 145, 150, 155, 156, 212, 220, 234, 254, 269, 299, 304, 325, 396, 399, 406, 435, 464, 509, 512, 537, 622, 643], "q = (1/2, 1/2, 0)": [43, 45, 45, 53, 58, 62, 65, 79, 82, 87, 96, 98, 120, 131, 139, 144, 167, 174, 216, 221, 242, 244, 272, 274, 307, 339, 396, 399, 409, 429, 484, 486, 532, 538, 606, 622]}, "dispersion_cm-1": {"(ζ, 0, 0)": {"ζ = 0": [0, 0, 0, 46, 48, 56, 65, 73, 77, 94, 96, 113, 124, 138, 144, 153, 154, 154, 211, 228, 228, 263, 264, 281, 309, 336, 406, 408, 411, 414, 439, 500, 526, 536, 602, 635], "ζ = 1/2*": [42, 43, 50, 52, 56, 58, 66, 77, 80, 86, 96, 108, 116, 124, 143, 143, 170, 173, 217, 220, 236, 251, 268, 280, 306, 339, 392, 399, 411, 431, 477, 504, 522, 540, 608, 619], "ζ = 1": [-12, 36, 47, 48, 49, 58, 69, 72, 77, 92, 98, 100, 108, 129, 149, 154, 156, 159, 215, 224, 246, 252, 261, 300, 302, 328, 410, 412, 414, 419, 447, 490, 505, 523, 602, 615]}, "(0, ζ, 0)": {"ζ = 0": [0, 0, 0, 35, 48, 56, 57, 67, 77, 94, 96, 107, 138, 143, 144, 153, 154, 154, 211, 228, 228, 263, 273, 281, 300, 339, 403, 411, 414, 415, 432, 488, 500, 536, 595, 635], "ζ = 1/2*": [8, 25, 31, 49, 53, 57, 63, 65, 74, 91, 95, 99, 132, 133, 146, 155, 156, 156, 213, 226, 236, 261, 262, 289, 301, 336, 407, 414, 414, 415, 440, 488, 502, 531, 597, 626], "ζ = 1": [-12, 36, 47, 48, 49, 58, 69, 72, 77, 92, 98, 100, 108, 129, 149, 154, 156, 159, 215, 224, 246, 252, 261, 300, 302, 328, 410, 412, 414, 419, 447, 490, 505, 523, 602, 615]}, "(0, 0, ζ)": {"ζ = 0": [0, 0, 0, 38, 48, 56, 58, 65, 77, 94, 96, 110, 124, 138, 149, 153, 154, 154, 211, 228, 228, 263, 264, 281, 319, 336, 406, 408, 411, 414, 434, 439, 500, 536, 635, 672], "ζ = 1/4*": [18, 19, 33, 47, 48, 53, 54, 64, 82, 95, 98, 111, 120, 131, 143, 146, 159, 165, 213, 225, 232, 253, 273, 280, 321, 334, 406, 408, 411, 413, 434, 438, 507, 532, 644, 670], "ζ = 1/2": [31, 31, 43, 43, 47, 47, 64, 64, 93, 93, 104, 104, 116, 116, 144, 144, 165, 165, 218, 218, 242, 242, 278, 278, 328, 328, 406, 406, 412, 412, 435, 435, 520, 520, 659, 659]}}, "density_of_states": {"bin_width_cm-1": 40, "percent_of_modes": [6, 17, 13, 11, 3, 8, 7, 5, 3, 3, 8, 4, 4, 4, 0, 5, 1], "percent_imaginary": "<0.1"}, "mean_frequency_cm-1": null, "zero_point_energy_meV_per_atom": null, "vibrational_entropy_J_per_K_mol_atoms": null, "isochoric_heat_capacity_J_per_K_mol_atoms": null}, "structure": {"cell": {"a": 5.69, "b": 10.822, "c": 8.15, "beta": 90.79}, "sites": [["Ba", "4e", 0, 0.0126, 0.25], ["Sn", "8f", 0.0063, 0.3238, 0.5065], ["O", "4e", 0, 0.6283, 0.25], ["O", "8f", 0.1341, 0.1419, 0.5191]], "relaxed_in": "r²SCAN", "starting_structure": "a calculated one from the Open Quantum Materials Database"}, "ground_state": {"method": "r²SCAN", "program": "our DFT code", "energy_above_hull_meV_per_atom": 83, "magnetic_order": "none"}, "notes_on_the_results": {"notes": ["The force constants are from frozen waves at 6 distinct wavevectors, on a superlattice that is at least 11 Å across. One more wave was calculated, where the interpolation was imaginary.", "It isn't settled whether any mode is imaginary. The lowest calculated mode is 12i cm⁻¹ at the zone-boundary point q = (1, 0, 0) ≡ (0, 1, 0). That mode's stiffness is within the calculation's noise of zero. It has 38% of its kinetic energy on O, 37% on Ba and 25% on Sn, and moves the atoms mostly along a. O moves furthest.", "The sums over the modes don't count as values, since they need every mode to be real, which is in doubt. With every imaginary mode taken as a real one of the same size, the sums over the zone give a mean frequency of 240 cm⁻¹, a zero-point energy of 44.7 meV per atom, and at 298 K an entropy of 31.5 and a heat capacity of 21.5 J/(K·mol of atoms). The lowest gap in the spectrum runs from 174 to 211 cm⁻¹.", "The dispersion's lines are in the reciprocal axes of the conventional cell, and run from Γ up to the wave that doubles the primitive cell. A point with * is interpolated, which is least sure for the lowest branches, and can make a real mode imaginary. At ζ = 0 the longitudinal modes have their shift for that direction. Here the interpolation may well make the lowest modes too soft.", "The remaining notes are on the crystal's structure and ground state.", "The crystal's relaxation began in space group P-1 with 12 atoms in the primitive cell, and ended within 0.03 Å of the higher symmetry of space group C2/c."]}, "run_times": {"this_property": ["Our DFT code, r²SCAN single point, 96 runs: from 9 s (12 atoms, 128 k-points) to 1.9 min (60 atoms, 40 k-points) on 16 vCPUs (AMD EPYC), summing to 46 min.", "Our DFT code, r²SCAN DFPT permittivity and Born charges with their ground state (12 atoms, 75 k-points, further k-points of its own for the field's response): 46 s on 16 vCPUs (AMD EPYC).", "phonopy, phonon spectrum and thermal properties from given force constants (12 atoms): 13 s on 4 vCPUs (Intel Xeon).", "phonopy, phonon density of states from given force constants (12 atoms): 2 s on 4 vCPUs (AMD EPYC).", "phonopy, phonon dispersion from given force constants (12 atoms): 1 s on 4 vCPUs (AMD EPYC).", "Together these used 13 vCPU-hours."]}}